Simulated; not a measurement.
{"formula": "Ca4LaO(BO3)3", "space_group": "Cm", "property": "the elastic constants, and the bulk, shear and Young's moduli, in HSE06+D3", "method": {"name": "small strains in HSE06, starting from the crystal as relaxed in HSE06+D3", "program": "dft", "run_in": "HSE06+D3", "as_run": ["The DFT code strained the relaxed crystal in HSE06+D3. Its stresses are corrected for a coarse k-mesh by runs of r²SCAN+rVV10."], "in_general": "The crystal is relaxed in HSE06, with D3 dispersion if its ground state is in HSE06+D3 or has layers, chains or molecules, and strained slightly along each independent direction, in its magnetic order. Each cell's atoms are relaxed on a coarse k-mesh, and r²SCAN's change of stress on a fine one corrects for that, except in magnetic, correlated or nearly gapless insulators. The moduli are Hill's means at 0 K. The DFT code relaxes the crystal and each strained cell's atoms, and gives the stresses. Our own scripts combine them and fit the constants."}, "notes": ["The DFT code strained the relaxed crystal in HSE06+D3. Its stresses are corrected for a coarse k-mesh by runs of r²SCAN+rVV10."], "structure": {"cell": {"a": 8.085, "b": 15.914, "c": 3.596, "beta": 101.39}, "sites": [["Ca", "4b", 0, 0.1142, 0], ["Ca", "4b", 0.129, 0.3182, 0.3377], ["La", "2a", 0.3534, 0, 0.6647], ["B", "2a", 0.7408, 0, 0.3762], ["B", "4b", 0.3136, 0.1956, 0.7583], ["O", "2a", 0.1735, 0, 0.0819], ["O", "2a", 0.5677, 0, 0.2771], ["O", "4b", 0.1603, 0.1687, 0.5588], ["O", "4b", 0.3232, 0.2703, 0.9486], ["O", "4b", 0.326, 0.4251, 0.4253], ["O", "4b", 0.4563, 0.1479, 0.7624]], "relaxed_in": "HSE06+D3", "starting_structure": "a measured one from the Crystallography Open Database"}, "values": {"bulk_modulus_in_HSE06+D3_in_GPa": 107, "shear_modulus_in_HSE06+D3_in_GPa": 43, "Young's_modulus_in_HSE06+D3_in_GPa": 113}, "notes_on_the_results": {"notes": ["Elastic constants in GPa (atoms relaxed under strains of about 1%, x along a and y in the plane of a and b): C₁₁ = 166, C₁₂ = 71.2, C₁₃ = 88.3, C₂₂ = 171, C₂₃ = 69.3, C₃₃ = 166, C₄₄ = 33.4, C₅₅ = 42.3, C₆₆ = 50.2, C₁₅ = −1.9, C₂₅ = 0.8, C₃₅ = 5.8, C₄₆ = 6.0.", "A polycrystal, by Hill's mean: bulk modulus 107 GPa, shear modulus 42.5 GPa, Young's modulus 113 GPa, Poisson's ratio 0.32.", "Held at the hybrid's lattice and not its own, and with its atoms relaxed, r²SCAN+rVV10 gives a bulk modulus of 113 GPa and a shear modulus of 41.0 GPa."]}, "run_times": {"this_calculation": ["r²SCAN+rVV10 relaxation in a fixed cell for the elastic constants, 9 runs (18 atoms, 84 k-points): from 15 s (5 steps) to 33 s (6 steps) on 16 vCPUs, summing to 3.4 min.", "HSE06+D3 relaxation in a fixed cell for the elastic constants, 8 runs (18 atoms, 15 k-points): from 17 s (4 steps) to 47 s (6 steps) on 16 vCPUs, summing to 3.6 min.", "r²SCAN+rVV10 single point for the elastic constants, 12 runs (18 atoms): from 14 s (15 k-points) to 41 s (84 k-points) on 4 vCPUs (Intel Xeon), summing to 4.8 min.", "r²SCAN+rVV10 single point for the elastic constants, 4 runs (18 atoms, 84 k-points): 8 to 10 s each on 16 vCPUs (AMD EPYC), summing to 36 s.", "Together these used 2.3 vCPU-hours."]}}